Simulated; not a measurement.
{"formula": "Na6O(AsO4)Br", "space_group": "F-43m", "property": "spin–orbit splittings at the band edges", "method": {"name": "r²SCAN with spin–orbit coupling", "program": "dft", "known_error": "In our tests on 11 semiconductors with no atom heavier than tellurium, r²SCAN's split-off energies were typically 5% under the measured ones (in Carrier and Wei, arXiv:cond-mat/0403409), while its gaps are usually too narrow, and its spin splittings have had only one test against measurement (Sakano et al., arXiv:1205.3005)."}, "notes": ["The bands, and so the gap, were made self-consistent with spin–orbit coupling, with no atom moved.", "The remaining notes are on the crystal's structure and ground state.", "The gap in r²SCAN is typically 20 to 30% too narrow, by our tests."], "values": {"r²SCAN_gap_without_the_coupling_eV": 2.6, "r²SCAN_gap_with_the_coupling_eV": 2.6, "valence_top_at": "W", "conduction_bottom_at": "Γ", "valence_spin_splitting_meV": 9, "conduction_spin_splitting_meV": 0, "conduction_spin_splitting_coefficient_α_eV_Å": "under 0.05"}, "structure": {"cell": {"a": 9.541}, "sites": [["Na", "24f", 0.2349, 0, 0], ["As", "4c", 0.25, 0.25, 0.25], ["O", "4a", 0, 0, 0], ["O", "16e", 0.3527, 0.3527, 0.3527], ["Br", "4d", 0.75, 0.75, 0.75]], "relaxed_in": "r²SCAN", "starting_structure": "a calculated one, made by putting other elements into a structure from the Materials Project or the Crystallography Open Database and relaxing it with the learned potential PET-OMat"}, "ground_state": {"method": "r²SCAN", "program": "dft", "energy_above_hull_meV_per_atom": 7, "magnetic_order": "none"}, "notes_on_the_results": {"notes": ["Without the coupling, the valence edge at W has three levels within 55 meV. With it, the second pair of levels there lies 51 meV lower than the first, and the third 69 meV lower. The closest fit to one threefold level has a split-off energy of 23 meV. That doesn't count as a value, since unrelated levels can fit so small an energy by chance.", "Without the coupling, the conduction edge isn't a threefold level that lies clear of the other bands, so it gets no split-off energy.", "Spins at the valence edge: the band's two branches lie 8.7 meV apart. The edge is a valley away from the k-points at which time reversal makes them meet, so it has no linear coefficient.", "Spins at the conduction edge: the band's two branches lie within 1 meV of each other. Near Γ they have no splitting that is linear in k, or one with a coefficient under 0.05 eV Å."]}, "run_times": {"this_property": ["r²SCAN+SOC single point with band energies (13 atoms, 4×4×4 k-mesh, with a search for the band edges over many further k-points): 31 s on 16 vCPUs (Intel Xeon)."]}}